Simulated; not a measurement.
{"material": "amorphous B₆₆Zr₁₆Al₁₃Si₅ oxynitride with 38% N", "nominal_atomic_percent": {"Al": 5.53, "B": 28.1, "N": 21.82, "O": 35.6, "Si": 2.13, "Zr": 6.81}, "how_its_cells_were_made": "The learned potential PET-MAD-S 1.6 cooled 6 melts of about 101 atoms (starting temperature 2900 to 3600 K) at 81 to 98 K/ps, with its pressure corrected to DFT's, to 45% of their starting temperature, and then to 300 K in a few ps. VASP, in r²SCAN+rVV10 without spin, then relaxed each glass's atoms and volume at 0 K. Springs kept the hot anions from pairing. So fast a quench leaves more disorder than a real glass has, and the composition may really crystallise or unmix.", "cell": "Number 4 of 6. One cell's values scatter about the glass's.", "atoms_in_the_cell": {"Al": 5, "B": 29, "N": 22, "O": 36, "Si": 2, "Zr": 7}, "structure": {"method": "A learned potential's quench, last relaxed in r²SCAN+rVV10 by our DFT code.", "cubic_cell_side_angstrom": 10.527, "positions_angstrom": {"Al": [[1.33, 8.93, 8.77], [6.75, 1.19, 6.77], [8.52, 2.57, 0.14], [7.11, 0.82, 4.2], [5.43, 8.89, 6.03]], "B": [[3.84, 3.45, 2.28], [4.34, 1.64, 7.55], [2.65, 4.51, 0.28], [7.54, 7.32, 6.38], [3.95, 9.9, 7.85], [4.85, 4.02, 8.09], [2.65, 0.04, 10.06], [9.64, 3.35, 5.27], [4.04, 9.59, 0.94], [2.57, 2.01, 0.9], [7.92, 9.84, 6.36], [8.98, 4.52, 3.23], [1.62, 10.52, 1.68], [6.77, 4.61, 9.72], [4.83, 5.82, 2.43], [2.55, 3.51, 7.5], [0.79, 4.62, 4.0], [0.95, 7.46, 6.12], [5.38, 6.3, 5.48], [2.35, 6.04, 2.96], [1.07, 0.79, 4.77], [9.48, 0.24, 9.69], [2.84, 1.52, 3.33], [8.24, 8.86, 0.18], [3.58, 5.63, 6.8], [3.32, 10.5, 5.52], [3.2, 7.82, 5.33], [6.14, 2.26, 9.2], [0.15, 5.97, 2.04]], "N": [[2.36, 4.91, 7.12], [3.76, 0.5, 6.82], [5.64, 1.35, 8.2], [1.14, 7.37, 9.76], [6.7, 10.21, 5.62], [2.49, 0.77, 4.51], [2.94, 9.79, 8.92], [10.42, 10.09, 8.85], [8.35, 8.55, 6.61], [6.48, 1.76, 2.77], [5.95, 3.67, 8.99], [6.32, 7.33, 5.67], [10.28, 5.08, 3.09], [3.87, 2.99, 7.7], [2.21, 1.27, 2.07], [1.4, 6.63, 2.09], [3.77, 9.13, 5.23], [0.43, 3.81, 5.08], [3.06, 3.36, 1.08], [8.52, 10.24, 0.05], [3.93, 6.6, 5.78], [2.48, 9.73, 0.8]], "O": [[7.85, 4.82, 2.54], [9.35, 2.98, 6.57], [6.87, 1.84, 10.33], [8.42, 0.07, 3.15], [4.93, 9.01, 7.72], [5.94, 6.47, 2.16], [6.76, 2.26, 5.37], [8.67, 3.62, 4.28], [3.65, 6.49, 2.71], [9.29, 2.03, 1.63], [8.55, 7.78, 9.88], [8.08, 6.3, 7.14], [9.87, 6.04, 0.89], [7.45, 8.51, 1.27], [3.76, 2.57, 3.34], [2.1, 5.01, 3.8], [10.01, 5.5, 8.78], [1.31, 4.58, 10.4], [4.69, 5.27, 7.6], [4.85, 0.12, 1.09], [1.35, 2.79, 7.69], [4.47, 8.34, 0.77], [0.9, 8.29, 7.2], [0.62, 0.36, 5.98], [2.53, 1.42, 10.18], [7.95, 4.22, 10.38], [3.47, 5.55, 0.08], [8.42, 0.51, 6.99], [5.72, 5.07, 4.95], [0.1, 1.29, 3.9], [6.42, 5.89, 9.96], [9.47, 1.69, 9.46], [4.85, 4.41, 2.44], [0.31, 10.25, 1.88], [0.02, 6.46, 6.2], [1.82, 7.61, 5.1]], "Si": [[0.38, 5.91, 10.06], [9.78, 0.8, 2.6]], "Zr": [[2.74, 7.37, 0.59], [6.82, 0.34, 1.34], [0.33, 4.62, 7.03], [9.43, 7.53, 8.01], [6.46, 3.59, 3.83], [10.4, 1.24, 7.53], [7.53, 6.41, 0.95]]}}, "density": {"method": "The volume that VASP's r²SCAN+rVV10 gave after the learned potential's quench.", "known_error": "It was 4% from the measured density (root mean square) in 45 oxide glasses and dense films.", "g_per_cm3": 2.89}, "thermal_conductivity": {"method": "Calculated by the harmonic theory of Allen and Feldman, in r²SCAN+rVV10 without spin, by our plane-wave PAW DFT code. That relaxed the cell's atoms again at its volume, to 0.003 eV/Å, and found its force constants by perturbation theory, at 500 eV and Γ. They were interpolated to 4×4×4 wavevectors, with the long-ranged forces of the Born charges. A mode's diffusivity sums its couplings to the others by the heat flux, and we gave that sum's delta function a Gaussian's standard deviation of 1.9 meV, which is four spacings of the lower half of the modes. The modes have Bose–Einstein statistics, and the structure is frozen at every temperature. Anharmonicity, the long free paths of sound waves, any electrons' heat and a film's interfaces are left out.", "known_error": "It usually reads low, and it failed its check on films. For about 55 bulk oxide glasses at room temperature, it gave a median 0.8 of the measured value, and 0.65 to 1.1 for eight in ten. About a quarter of those were measured as diffusivities, which we multiplied by our own heat capacities. For 19 oxide and nitride films the median was 0.8 too, but that range was 0.5 to 1.6, and it predicted the changes between one laboratory's films no better than assuming none. In–Zn and In–Ga–Zn oxides read 0.45 to 0.75, and no oxide of Hf or Zr could be checked. Other temperatures are nearly unchecked, and the cold values can be much lower still, as Si₃N₄'s was at 100 K.", "at_300_k_w_per_m_k": 0.724, "along_x_y_and_z_at_300_k_w_per_m_k": [0.736, 0.769, 0.667], "by_temperature_w_per_m_k": {"100 K": 0.352, "150 K": 0.485, "200 K": 0.585, "250 K": 0.662, "300 K": 0.724, "400 K": 0.815, "500 K": 0.878, "600 K": 0.922}}, "dielectric_response": {"method": "Perturbation theory in r²SCAN+rVV10 by our DFT code, on a shifted 2×2×2 mesh, with the ions' part from the harmonic modes at Γ. One soft mode can dominate that part in a cell.", "known_error": "These weren't themselves checked against measurements. In 356 oxide cells both constants were a median 2% above those of a method in VASP, whose static constant erred by about 25% against measured oxides. That one was 1.6 to 1.8 times too high for five of nine films with much La or Zr, and only 0.4 to 0.6 of the four highest measured constants, those of Nb₂O₅, SrTa₂O₆, LaLuO₃ and a bismuth borate.", "electronic_dielectric_constant": 3.33, "static_dielectric_constant": 7.55, "mean_born_charges_e": {"Al": 2.64, "B": 2.16, "N": -2.17, "O": -1.88, "Si": 3.31, "Zr": 4.72}}, "run_times": ["r²SCAN+rVV10 relaxation, perturbation theory with a field and Allen–Feldman sums in our DFT code (101 atoms): 385 s on 16 vCPUs (AMD EPYC)."]}